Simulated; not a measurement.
{"formula": "MgMo2O7", "space_group": "P2_1/c", "property": "phonon spectrum", "method": {"name": "harmonic phonons by finite displacements in r²SCAN", "program": "The DFT code for the forces and phonopy 4.13 for the interpolation, with our own scripts for the force constants and sums", "known_error": "In our tests of r²SCAN on insulators without moments, the highest optical frequency at Γ, without any longitudinal shift, was typically 1.3% from the measured one (91 crystals) and the entropy at 298 K 1.2% (62), with nine in ten within about 6 and 4%, but one soft polar mode was 30% too low."}, "notes": ["The force constants are from frozen waves at 8 distinct wavevectors, on a superlattice that is at least 11 Å across.", "The LO–TO splitting is from Born charges and ε∞ found by perturbation theory with r²SCAN.", "The optical frequencies at Γ are without the shift of the longitudinal modes.", "The sums over the modes are given whether or not the crystal survives to each temperature, and leave out anharmonicity and thermal expansion.", "An instability between the calculated wavevectors could be missed, as could a weak one to a uniform strain.", "The Debye temperature is that of a Debye spectrum with the same mean frequency, and can lie far from the usual one, which rests on the sound waves.", "The dispersion's lines are in the reciprocal axes of the conventional cell, and run from Γ up to the wave that doubles the primitive cell. A point with * is interpolated, which is least sure for the lowest branches, and can make a real mode imaginary. At ζ = 0 the longitudinal modes have their shift for that direction. Only the lowest and the highest modes are listed, and … stands for the rest.", "Wavevectors q are in the reciprocal axes of the conventional cell.", "The remaining notes are on the crystal's structure and ground state.", "In a wide-gap oxide of Ti, V, Nb, Ta, Mo or W, the gap in r²SCAN is typically 0 to 15% below the measured edge of absorption, by our tests."], "values": {"has_imaginary_modes": false, "highest_frequency_cm-1": 1032, "optical_frequencies_at_gamma_cm-1": [32, 36, 44, 49, 50, 52, 57, 65, 67, 74, 76, 88, 88, 91, 96, 97, 103, 105, 110, 114, 118, 124, 129, 133, 146, 147, 151, 153, 160, 161, 166, 167, 172, 192, 195, 200, 209, 237, 238, 239, 240, 268, 269, 271, 276, 278, 279, 280, 282, 290, 290, 291, 293, 303, 305, 308, 310, 311, 315, 319, 324, 327, 327, 331, 336, 337, 340, 343, 344, 348, 348, 359, 360, 363, 364, 366, 366, 373, 380, 381, 393, 402, 406, 411, 412, 433, 440, 446, 468, 794, 796, 800, 800, 846, 848, 850, 851, 884, 889, 891, 894, 927, 932, 933, 935, 951, 953, 964, 994, 996, 1001, 1002, 1004, 1007, 1011, 1016, 1031], "highest_longitudinal_frequency_at_gamma_cm-1": 1032, "frequencies_at_zone_boundary_cm-1": {"q = (0, 0, 1/2)": [20, 20, 24, 24, 37, 37, 47, 47, 59, 59, 62, 62, 72, 72, 88, 88, 97, 97, 105, 105, 107, 107, 113, 113, 127, 127, 137, 137, 150, 150, 154, 154, 166, 166, 169, 169, 193, 193, 205, 205, 238, 238, 239, 239, 266, 266, 275, 275, 278, 278, 284, 284, 290, 290, 297, 297, 306, 306, 310, 310, 314, 314, 321, 321, 326, 326, 332, 332, 341, 341, 343, 343, 350, 350, 360, 360, 363, 363, 368, 368, 376, 376, 389, 389, 405, 405, 414, 414, 442, 442, 466, 466, 797, 797, 802, 802, 848, 848, 850, 850, 888, 888, 893, 893, 929, 929, 936, 936, 952, 952, 994, 994, 999, 999, 1004, 1004, 1014, 1014, 1032, 1032], "q = (1/2, 0, 0)": [35, 36, 44, 47, 51, 52, 63, 65, 66, 67, 72, 77, 78, 84, 87, 89, 90, 100, 102, 112, 113, 113, 116, 117, 124, 126, 128, 137, 139, 140, 155, 163, 164, 166, 170, 172, 182, 182, 185, 196, 229, 232, 237, 240, 247, 249, 249, 251, 274, 287, 290, 292, 292, 294, 296, 302, 304, 308, 311, 315, 322, 325, 327, 331, 337, 338, 344, 345, 347, 348, 348, 349, 352, 353, 356, 359, 366, 367, 370, 372, 380, 383, 384, 399, 401, 403, 413, 418, 419, 426, 439, 449, 776, 798, 838, 847, 849, 850, 862, 883, 885, 897, 898, 920, 931, 933, 942, 948, 948, 965, 973, 993, 999, 1001, 1002, 1004, 1016, 1017, 1018, 1019], "q = (1/2, 0, 1/2)": [38, 38, 43, 43, 55, 55, 59, 59, 68, 68, 71, 71, 81, 81, 89, 89, 98, 98, 109, 109, 112, 112, 118, 118, 126, 126, 130, 130, 136, 136, 160, 160, 165, 165, 172, 172, 181, 181, 192, 192, 232, 232, 237, 237, 246, 246, 251, 251, 283, 283, 290, 290, 294, 294, 303, 303, 303, 303, 311, 311, 320, 320, 328, 328, 339, 339, 346, 346, 346, 346, 348, 348, 356, 356, 359, 359, 367, 367, 372, 372, 379, 379, 395, 395, 402, 402, 411, 411, 425, 425, 441, 441, 784, 784, 840, 840, 850, 850, 878, 878, 894, 894, 917, 917, 932, 932, 940, 940, 948, 948, 991, 991, 1000, 1000, 1003, 1003, 1010, 1010, 1022, 1022], "q = (1/2, 1/2, 0)": [38, 38, 50, 50, 63, 63, 67, 67, 71, 71, 79, 79, 84, 84, 94, 94, 99, 99, 104, 104, 116, 116, 122, 122, 126, 126, 131, 131, 151, 151, 164, 164, 184, 184, 193, 193, 216, 216, 222, 222, 234, 234, 239, 239, 255, 255, 268, 268, 274, 274, 281, 281, 285, 285, 295, 295, 302, 302, 305, 305, 314, 314, 320, 320, 327, 327, 331, 331, 341, 341, 343, 343, 353, 353, 358, 358, 365, 365, 367, 367, 372, 372, 384, 384, 399, 399, 406, 406, 424, 424, 426, 426, 792, 792, 804, 804, 866, 866, 885, 885, 902, 902, 905, 905, 929, 929, 942, 942, 972, 972, 980, 980, 996, 996, 1004, 1004, 1012, 1012, 1022, 1022], "q = (1/2, 1/2, 1/2)": [40, 40, 53, 53, 61, 61, 61, 61, 74, 74, 77, 77, 80, 80, 96, 96, 103, 103, 112, 112, 117, 117, 122, 122, 122, 122, 130, 130, 149, 149, 160, 160, 191, 191, 191, 191, 217, 217, 219, 219, 234, 234, 238, 238, 258, 258, 267, 267, 277, 277, 278, 278, 286, 286, 293, 293, 300, 300, 307, 307, 314, 314, 321, 321, 328, 328, 328, 328, 341, 341, 348, 348, 354, 354, 355, 355, 361, 361, 370, 370, 370, 370, 383, 383, 402, 402, 403, 403, 425, 425, 425, 425, 793, 793, 802, 802, 866, 866, 885, 885, 902, 902, 906, 906, 933, 933, 937, 937, 973, 973, 980, 980, 997, 997, 1004, 1004, 1011, 1011, 1022, 1022], "q = (0, 1/2, 0)": [53, 53, 63, 63, 67, 67, 74, 74, 76, 76, 88, 88, 94, 94, 104, 104, 105, 105, 110, 110, 113, 113, 126, 126, 151, 151, 156, 156, 162, 162, 167, 167, 176, 176, 184, 184, 189, 189, 195, 195, 217, 217, 223, 223, 244, 244, 255, 255, 284, 284, 289, 289, 296, 296, 300, 300, 307, 307, 310, 310, 312, 312, 321, 321, 326, 326, 330, 330, 333, 333, 347, 347, 349, 349, 352, 352, 358, 358, 368, 368, 371, 371, 395, 395, 405, 405, 423, 423, 435, 435, 447, 447, 769, 769, 792, 792, 842, 842, 887, 887, 902, 902, 908, 908, 930, 930, 937, 937, 972, 972, 984, 984, 997, 997, 1003, 1003, 1011, 1011, 1024, 1024], "q = (0, 1/2, 1/2)": [54, 54, 59, 59, 69, 69, 74, 74, 82, 82, 87, 87, 94, 94, 96, 96, 104, 104, 109, 109, 116, 116, 132, 132, 149, 149, 158, 158, 164, 164, 165, 165, 177, 177, 182, 182, 190, 190, 194, 194, 217, 217, 224, 224, 243, 243, 255, 255, 280, 280, 291, 291, 297, 297, 302, 302, 306, 306, 310, 310, 313, 313, 320, 320, 327, 327, 331, 331, 337, 337, 342, 342, 349, 349, 352, 352, 362, 362, 364, 364, 372, 372, 398, 398, 402, 402, 423, 423, 436, 436, 445, 445, 770, 770, 793, 793, 842, 842, 887, 887, 904, 904, 906, 906, 931, 931, 934, 934, 973, 973, 983, 983, 997, 997, 1001, 1001, 1015, 1015, 1023, 1023]}, "dispersion_cm-1": {"(ζ, 0, 0)": {"ζ = 0": [0, 0, 0, 32, 36, 44, 49, 50, 52, 57, 65, 67, 74, 76, 88, 89, 91, "…", 1004, 1011, 1015, 1016, 1031], "ζ = 1/4*": [22, 25, 38, 45, 48, 51, 57, 59, 66, 68, 69, 69, 74, 78, 85, "…", 1003, 1012, 1016, 1017, 1027], "ζ = 1/2": [35, 36, 44, 47, 51, 52, 63, 65, 66, 67, 72, 77, 78, 84, 87, "…", 1004, 1016, 1017, 1018, 1019]}, "(0, ζ, 0)": {"ζ = 0": [0, 0, 0, 32, 36, 44, 49, 50, 52, 57, 65, 67, 75, 76, 88, 88, 91, "…", 1007, 1008, 1016, 1016, 1031], "ζ = 1/4*": [24, 38, 47, 50, 54, 58, 65, 66, 70, 71, 75, 85, 87, 89, 91, "…", 1007, 1009, 1012, 1020, 1030], "ζ = 1/2": [53, 53, 63, 63, 67, 67, 74, 74, 76, 76, 88, 88, 94, 94, 104, 104, 105, 105, 110, 110, 113, 113, 126, 126, 151, 151, 156, 156, 162, 162, "…", 984, 984, 997, 997, 1003, 1003, 1011, 1011, 1024, 1024]}, "(0, 0, ζ)": {"ζ = 0": [0, 0, 0, 32, 36, 44, 49, 50, 52, 57, 65, 67, 74, 76, 88, 90, 91, "…", 1005, 1011, 1016, 1031, 1032], "ζ = 1/4*": [11, 13, 19, 28, 33, 45, 46, 49, 54, 59, 64, 65, 72, 75, 88, "…", 1004, 1012, 1016, 1031, 1032], "ζ = 1/2": [20, 20, 24, 24, 37, 37, 47, 47, 59, 59, 62, 62, 72, 72, 88, 88, 97, 97, 105, 105, 107, 107, 113, 113, 127, 127, 137, 137, 150, 150, "…", 994, 994, 999, 999, 1004, 1004, 1014, 1014, 1032, 1032]}}, "density_of_states": {"bin_width_cm-1": 100, "percent_of_modes": [14, 17, 14, 24, 7, 0, 0, 2, 6, 10, 5]}, "mean_frequency_cm-1": 399, "mean_frequency_by_element_cm-1": {"Mg": 315, "Mo": 294, "O": 440}, "debye_temperature_of_the_mean_frequency_K": 765, "widest_gap_cm-1": 300, "branch_groups": [{"branches": 92, "range_cm-1": [0, 469], "kinetic_energy_percent": {"O": 65, "Mo": 22, "Mg": 13}}, {"branches": 28, "range_cm-1": [769, 1032], "kinetic_energy_percent": {"O": 86, "Mo": 14}}], "zero_point_energy_meV_per_atom": 74.1, "vibrational_free_energy_meV_per_atom": {"50 K": 74, "100 K": 71, "200 K": 60, "298 K": 41, "600 K": -50, "1000 K": -226}, "vibrational_entropy_J_per_K_mol_atoms": {"50 K": 2.3, "100 K": 6.7, "200 K": 14.9, "298 K": 21.6, "600 K": 35.9, "1000 K": 47.8}, "isochoric_heat_capacity_J_per_K_mol_atoms": {"50 K": 4.1, "100 K": 8.8, "200 K": 15.0, "298 K": 18.2, "600 K": 22.4, "1000 K": 23.9}, "isochoric_specific_heat_at_298_K_J_per_g_K": 0.554, "mean_on_site_force_constant_N_per_m": {"Mg": 155, "Mo": 976, "O": 284}, "rms_displacement_along_one_axis_at_298_K_Å": {"Mg": 0.099, "Mo": 0.1, "O": 0.142}, "rms_displacement_along_one_axis_at_0_K_Å": {"Mg": 0.052, "Mo": 0.038, "O": 0.069}, "rms_displacement_by_axis_at_298_K_Å": {"Mg": {"a": 0.101, "b": 0.092, "c": 0.1}, "Mo": {"a": 0.083, "b": 0.101, "c": 0.111}, "O": {"a": 0.137, "b": 0.144, "c": 0.145}}}, "structure": {"cell": {"a": 8.139, "b": 5.708, "c": 15.038, "beta": 114.98}, "sites": [["Mg", "4e", 0.0145, 0.1271, 0.41], ["Mo", "4e", 0.2469, 0.626, 0.3633], ["Mo", "4e", 0.2914, 0.1341, 0.1276], ["O", "4e", 0.1102, 0.6133, 0.2388], ["O", "4e", 0.1392, 0.1341, 0.5651], ["O", "4e", 0.1767, 0.6301, 0.5966], ["O", "4e", 0.1945, 0.1088, 0.9216], ["O", "4e", 0.1975, 0.6194, 0.909], ["O", "4e", 0.3533, 0.1754, 0.2495], ["O", "4e", 0.4929, 0.6273, 0.3907]], "relaxed_in": "r²SCAN", "starting_structure": "a measured one from the Crystallography Open Database"}, "ground_state": {"method": "r²SCAN", "program": "dft", "energy_above_hull_meV_per_atom": 6, "magnetic_order": "none"}, "notes_on_the_results": {"notes": ["The zone's boundary is listed only where a wave doubles the cell. The softest mode there has 57% of its kinetic energy on Mo and 36% on O, and moves the atoms mostly along b. O moves furthest."]}, "run_times": {"this_property": ["r²SCAN single point, 272 runs: from 22 s (40 atoms, 32 k-points) to 86 s (80 atoms, 16 k-points) on 16 vCPUs (AMD EPYC), summing to 4.2 h.", "r²SCAN DFPT permittivity and Born charges with their ground state (40 atoms, 18 k-points, further k-points of its own for the field's response): 35 s on 16 vCPUs (AMD EPYC).", "phonopy, phonon spectrum and thermal properties from given force constants (40 atoms): 12 s on 4 vCPUs (AMD EPYC).", "phonopy, phonon density of states from given force constants (40 atoms): 4 s on 4 vCPUs (AMD EPYC).", "phonopy, phonon dispersion from given force constants (40 atoms): 3 s on 4 vCPUs (AMD EPYC).", "Together these used 67 vCPU-hours."]}}